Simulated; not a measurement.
{"formula": "KGa(SeO4)2", "space_group": "C2/m", "property": "electric field gradients and quadrupole couplings", "method": {"name": "r²SCAN", "program": "dft", "known_error": "In our tests on 74 crystals, 83 quadrupole couplings of various elements lay typically 10% from the measured ones, and within 25% four times in five, though small ones can be far off."}, "notes": ["The gradients are for atoms at rest. Vzz is the tensor's principal value of largest size. A coupling is the size of eQVzz/h, for the isotope's tabulated quadrupole moment Q (Stone, IAEA, INDC(NDS)-0833, 2021). A site's number counts its element's sites in the structure's order.", "The remaining notes are on the crystal's structure and ground state.", "The gap in r²SCAN is typically 20 to 30% too narrow, by our tests."], "caution": "Some of these results are doubtful; see the notes after them.", "structure": {"cell": {"a": 8.226, "b": 5.373, "c": 7.944, "beta": 95.74}, "sites": [["K", "2a", 0, 0, 0], ["Ga", "2c", 0, 0, 0.5], ["Se", "4i", 0.3753, 0, 0.698], ["O", "4i", 0.2363, 0, 0.5335], ["O", "4i", 0.3111, 0, 0.8831], ["O", "8j", 0.0066, 0.2515, 0.3181]], "relaxed_in": "r²SCAN", "starting_structure": "a calculated one, made by putting other elements into a structure from the Materials Project or the Crystallography Open Database and relaxing it with the learned potential PET-OMat"}, "values": {"sites": {"K": {"Vzz_1e21_V_per_m2": -2.14, "asymmetry": 0.12, "isotope": "39K", "quadrupole_coupling_size_MHz": 3.12, "highest_NQR_line_MHz": 1.56}, "Ga": {"Vzz_1e21_V_per_m2": -1.62, "asymmetry": 0.85, "Vzz_axis": "towards a neighbouring O", "isotope": "69Ga", "quadrupole_coupling_size_MHz": 6.71, "highest_NQR_line_MHz": 3.74}, "Se": {"Vzz_1e21_V_per_m2": -6.18, "asymmetry": 0.31}, "O1": {"Vzz_1e21_V_per_m2": 18.2, "asymmetry": 0.34, "isotope": "17O", "quadrupole_coupling_size_MHz": 11.3, "highest_NQR_line_MHz": 3.31}, "O2": {"Vzz_1e21_V_per_m2": 18.4, "asymmetry": 0.04, "isotope": "17O", "quadrupole_coupling_size_MHz": 11.4, "highest_NQR_line_MHz": 3.41}, "O3": {"Vzz_1e21_V_per_m2": 17.5, "asymmetry": 0.26, "isotope": "17O", "quadrupole_coupling_size_MHz": 10.8, "highest_NQR_line_MHz": 3.21}}}, "ground_state": {"method": "r²SCAN", "program": "dft", "energy_above_hull_meV_per_atom": 0, "magnetic_order": "none"}, "notes_on_the_results": {"notes": ["By Löwdin's projections, Ga's p orbital along the axis of Vzz holds 0.42 electrons, and the two across it 0.42 each on average. These counts move charge from anions to cations, so they compare only between sites with like neighbours, and to about 0.03 electron. In our tests an imbalance of under 0.2 electron followed the gradient poorly.", "Where the asymmetry is near 1, Vzz's sign and axis say little."]}, "run_times": {"this_property": ["r²SCAN single point with electric field gradients (12 atoms, 240 k-points): 18 s on 4 vCPUs (Intel Xeon).", "r²SCAN single point (12 atoms, 240 k-points): 17 s on 4 vCPUs (AMD EPYC).", "Together these used 2.3 vCPU-minutes."]}}